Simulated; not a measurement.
{"series": "Ions by the loss of CO from W(CO)ₙ, in the gas", "what_changes": "the number of CO ligands, n", "about": "These values are gathered from the members' own records, and the series may have further members that aren't given here. A pair of members is compared in the methods that have both. The methods disagree on it if two put it in opposite orders, each by more than any stated margin, and it's otherwise too close to tell if one is within that margin. Signs are counted likewise. A percentage is null where the mean size is within the margin. Agreement between methods doesn't show that they're right.", "quantities": [{"quantity": "the threshold at 0 K of dissociative ionisation, in eV", "methods_and_checks": ["A threshold is the least energy that an electron has to bring for the parts at rest, with no barrier or resonance calculated, and a negative one means that the step gives out energy. Single points in PySCF, in a triple-zeta basis with diffuse functions (quadruple zeta for CCSD(T)), on ωB97X-D3(BJ) structures, with a shared spin–orbit shift and, unless the value is vertical, zero-point energy. A member may never have been made. Each ion has the lowest form that any start reached. Other isomers weren't searched for, and may lie lower. The check that follows covers only the members that are marked as within it. On 16 measured thresholds of dissociative ionisation (of halomethanes, three hydrides and three carbonyls), ωB97M-V is off by a mean of 0.25 eV (2.1%), which passes the limit of 3% that was set beforehand, as do its trends."], "members": [{"member": "e⁻ + W(CO)3 → W(CO)2⁺ + CO + 2 e⁻", "note": "ωB97M-V is 0.42 eV from CCSD(T) for this value, so the main value is unsure. CCSD(T) is unsure, since its triples move it by 0.70 eV for this value. Its own record has more doubts.", "ωB97M-V": 9.69, "PBE0-D3(BJ)": 10.34, "r²SCAN-D4": 10.56, "B2GP-PLYP-D3(BJ)": 10.51, "CCSD(T)": 10.11}, {"member": "e⁻ + W(CO)4 → W(CO)3⁺ + CO + 2 e⁻", "ωB97M-V": 9.57, "PBE0-D3(BJ)": 10.14, "r²SCAN-D4": 10.32, "B2GP-PLYP-D3(BJ)": 10.2, "CCSD(T)": 9.87}, {"member": "e⁻ + W(CO)5 → W(CO)4⁺ + CO + 2 e⁻", "note": "ωB97M-V lies 0.59 eV outside the other functionals' range for this value, so the main value is unsure. In smaller compounds of transition metals where it did so, CCSD(T) usually lay towards the others.", "ωB97M-V": 9.66, "PBE0-D3(BJ)": 10.25, "r²SCAN-D4": 10.44, "B2GP-PLYP-D3(BJ)": 10.3}], "agreement": {"margin": 0.05, "all methods": {"on_each_member's_sign": {"agree": 3, "disagree": 0}, "on_each_pair's_order": {"agree": 2, "disagree": 0, "too_close_to_tell": 1}}, "PBE0-D3(BJ) against ωB97M-V": {"on_each_member's_sign": {"agree": 3, "disagree": 0}, "on_each_pair's_order": {"agree": 2, "disagree": 0, "too_close_to_tell": 1}, "mean_difference": 0.603, "mean_absolute_difference_as_percent_of_the_mean_size": 6.3, "mean_absolute_difference_in_changes_between_members_as_percent_of_their_mean_size": 66.7}, "r²SCAN-D4 against ωB97M-V": {"on_each_member's_sign": {"agree": 3, "disagree": 0}, "on_each_pair's_order": {"agree": 2, "disagree": 0, "too_close_to_tell": 1}, "mean_difference": 0.8, "mean_absolute_difference_as_percent_of_the_mean_size": 8.3, "mean_absolute_difference_in_changes_between_members_as_percent_of_their_mean_size": 100.0}, "B2GP-PLYP-D3(BJ) against ωB97M-V": {"on_each_member's_sign": {"agree": 3, "disagree": 0}, "on_each_pair's_order": {"agree": 2, "disagree": 0, "too_close_to_tell": 1}, "mean_difference": 0.697, "mean_absolute_difference_as_percent_of_the_mean_size": 7.2, "mean_absolute_difference_in_changes_between_members_as_percent_of_their_mean_size": 158.3}, "CCSD(T) against ωB97M-V": {"on_each_member's_sign": {"agree": 2, "disagree": 0}, "on_each_pair's_order": {"agree": 1, "disagree": 0}, "mean_difference": 0.36, "mean_absolute_difference_as_percent_of_the_mean_size": 3.7, "mean_absolute_difference_in_changes_between_members_as_percent_of_their_mean_size": 100.0}}}, {"quantity": "the threshold at 0 K of dissociative attachment, with the electron on what remains, in eV", "methods_and_checks": ["A threshold is the least energy that an electron has to bring for the parts at rest, with no barrier or resonance calculated, and a negative one means that the step gives out energy. Single points in PySCF, in a triple-zeta basis with diffuse functions (quadruple zeta for CCSD(T)), on ωB97X-D3(BJ) structures, with a shared spin–orbit shift and, unless the value is vertical, zero-point energy. A member may never have been made. Each ion has the lowest form that any start reached. Other isomers weren't searched for, and may lie lower. Thresholds of attachment aren't checked against measurements."], "members": [{"member": "e⁻ + W(CO)3 → W(CO)2⁻ + CO", "note": "In ωB97M-V, W(CO)2⁻ is a mixture of spins (⟨S²⟩ is 1.28, against 0.75 for a pure doublet), and no energy is corrected for that.", "ωB97M-V": 1.03, "PBE0-D3(BJ)": 1.38, "r²SCAN-D4": 1.4, "B2GP-PLYP-D3(BJ)": 1.4, "CCSD(T)": 0.98}, {"member": "e⁻ + W(CO)4 → W(CO)3⁻ + CO", "ωB97M-V": 0.13, "PBE0-D3(BJ)": 0.2, "r²SCAN-D4": 0.22, "B2GP-PLYP-D3(BJ)": 0.13, "CCSD(T)": -0.11}, {"member": "e⁻ + W(CO)5 → W(CO)4⁻ + CO", "ωB97M-V": -0.03, "PBE0-D3(BJ)": -0.01, "r²SCAN-D4": -0.08, "B2GP-PLYP-D3(BJ)": 0.01}], "agreement": {"margin": 0.05, "all methods": {"on_each_member's_sign": {"agree": 1, "disagree": 1, "too_close_to_tell": 1}, "on_each_pair's_order": {"agree": 3, "disagree": 0}}, "PBE0-D3(BJ) against ωB97M-V": {"on_each_member's_sign": {"agree": 2, "disagree": 0, "too_close_to_tell": 1}, "on_each_pair's_order": {"agree": 3, "disagree": 0}, "mean_difference": 0.147, "mean_absolute_difference_as_percent_of_the_mean_size": 37.0, "mean_absolute_difference_in_changes_between_members_as_percent_of_their_mean_size": 31.1}, "r²SCAN-D4 against ωB97M-V": {"on_each_member's_sign": {"agree": 2, "disagree": 0, "too_close_to_tell": 1}, "on_each_pair's_order": {"agree": 3, "disagree": 0}, "mean_difference": 0.137, "mean_absolute_difference_as_percent_of_the_mean_size": 42.9, "mean_absolute_difference_in_changes_between_members_as_percent_of_their_mean_size": 39.6}, "B2GP-PLYP-D3(BJ) against ωB97M-V": {"on_each_member's_sign": {"agree": 2, "disagree": 0, "too_close_to_tell": 1}, "on_each_pair's_order": {"agree": 3, "disagree": 0}, "mean_difference": 0.137, "mean_absolute_difference_as_percent_of_the_mean_size": 34.5, "mean_absolute_difference_in_changes_between_members_as_percent_of_their_mean_size": 34.9}, "CCSD(T) against ωB97M-V": {"on_each_member's_sign": {"agree": 1, "disagree": 1}, "on_each_pair's_order": {"agree": 1, "disagree": 0}, "mean_difference": -0.145, "mean_absolute_difference_as_percent_of_the_mean_size": 25.0, "mean_absolute_difference_in_changes_between_members_as_percent_of_their_mean_size": 21.1}}}]}